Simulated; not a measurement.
{"formula": "CaIrSi2", "space_group": "Cmcm", "property": "optical response and colour of a metal", "method": {"name": "r²SCAN", "program": "dft", "known_error": "In our tests on 21 metals, its reflectance near 633 nm missed the measured one by 4 percentage points in the median, but by 19 to 28 in copper, TiN and AuAl₂, and in an earlier test by 38 in VN."}, "notes": ["The spectrum is that of independent particles, without local fields or spin–orbit coupling. The free electrons' damping isn't calculated, but taken as 0.1 eV. The transitions between bands are smeared by 0.1 eV, and their lifetimes, which would smooth peaks and dips, are left out.", "A reflectance is a flat surface's at normal incidence, and the colour is that of its mirror reflection in daylight. They and ε are means over polarisations. The film is free-standing and has that mean ε, and the sunlight is AM1.5G. The sphere is far smaller than the wavelength, and a value for a range is a mean over photon energy.", "The lowest plasmon is taken as the first energy at which ε₁ rises through zero with an ε₂ under 2, or under 5 if that zero is sharp. The strongest peak of energy loss can lie far higher. Over 8 eV ε₁ often grazes zero, so the plasmon can be many eV wide, and another zero could have counted. Its energy hasn't been tested against measurement."], "caution": "The crystal's structure or ground state is in some doubt; see the notes after the results.", "values": {"unscreened_plasma_energy_of_free_electrons_eV": 4.41, "least_unscreened_plasma_energy_over_polarisations_eV": 3.34, "polarisation_of_plasmon_and_onset": "along a", "lowest_plasmon_eV": 17.6, "interband_onset_eV": null, "reflectance_percent": {"450 nm": 41, "550 nm": 45, "633 nm": 46, "650 nm": 46}, "permittivity_at_633_nm": {"ε1": 0.6, "ε2": 13}, "interband_ε2": {"0.5 eV": 31, "0.75 eV": 27, "1 eV": 19, "1.25 eV": 19, "1.5 eV": 17, "2 eV": 13, "3 eV": 8.5, "5 eV": 7.2}, "colour_CIELAB": {"L*": 73, "a*": -1, "b*": 4, "C*": 5}, "sunlight_absorbed_by_an_opaque_piece_percent": 48, "daylight_through_a_10_nm_film_percent": 35, "width_of_hyperbolic_range_eV": 0.0, "absorption_of_a_small_sphere_in_water_um2_per_um3": {"400 to 700 nm": 22, "700 to 1350 nm": 7.5}, "mean_interband_ε2_from_800_to_2500_nm": 22}, "structure": {"cell": {"a": 3.989, "b": 10.813, "c": 6.76}, "sites": [["Ca", "4c", 0, 0.0604, 0.25], ["Ir", "4c", 0, 0.7875, 0.25], ["Si", "8f", 0, 0.3331, 0.0538]], "relaxed_in": "r²SCAN", "starting_structure": "a calculated one from the Alexandria database"}, "ground_state": {"method": "r²SCAN", "program": "dft", "energy_above_hull_meV_per_atom": 75, "magnetic_order": "none"}, "notes_on_the_results": {"notes": ["The free electrons' plasma energy is 4.41 eV (5.5 along a, 3.3 along b and 4.2 along c). The plasmon is given for light polarised along a, where the crystal conducts best. That polarisation's ε₁ first rises through zero at 2.25 eV, but with an ε₂ of 10 that is too damped to count as a plasmon. The lowest zero that is sharp, or has little loss, is the plasmon at 17.60 eV.", "For light polarised along a, the ε₂ of the transitions between bands is already over 1 at 0.3 eV, the lowest energy that is looked at, so no onset is given. A clear window, in which it stays under 1 just above the plasmon, is looked for only where the plasmon lies under 5 eV.", "At 633 nm, by axis, ε is −1.7 + 12i along a, 1.1 + 14i along b and 2.4 + 12i along c. Depending on the polarisation, it reflects 48% along a, 47% along b and 42% along c, a contrast of 7 points by the unrounded values.", "The absorption of a small sphere of it in water has no strong, clear peak between 0.5 and 5 eV, but rises to 49 μm² per μm³ by 5 eV. The sphere's plasmon needs ε₁ near −3.5 and a small ε₂.", "From 1.80 eV to 3.16 eV, ε₁ is negative for one polarisation and positive for another, and that is the widest of several such stretches. But to count as hyperbolic it has to be larger in size than ε₂ in both, and no such range is 0.05 eV wide. Within that stretch it comes nearest at 2.71 eV, where ε is 1.7 + 12i along a, −1.6 + 7.1i along b and 2.4 + 11i along c.", "The remaining notes are on the crystal's structure and ground state.", "Another structure of this formula, one from OQMD in space group Cmcm too but with its atoms arranged differently, lies 56 meV per atom below the crystal."]}, "run_times": {"this_property": ["r²SCAN single point with independent-particle optics (8 atoms, 384 k-points, 101 bands, k·p interpolation between the k-points): 48 s on 4 vCPUs (AMD EPYC)."]}}